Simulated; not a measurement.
{"material": "amorphous Ta₀.₉Hf₀.₁O₂.₄₅ on Ge", "family": "amorphous insulators on silicon, germanium and other cubic channels", "design": {"channel": "Ge", "host": "Ta", "guest": "Hf", "share": 0.1, "nitrogen": 0}, "what": "one periodic stack of amorphous Ta₀.₉Hf₀.₁O₂.₄₅ and Ge(001), with two interfaces", "formula": "Hf3Ta30Ge88O97", "method": "A stack is periodic, with two abrupt interfaces on Ge(001), and has no native oxide, interlayer, hydrogen or fixed charge. The insulator has just enough extra anions to take the electrons of the faces' cut bonds. The insulator was melted and quenched between the faces by the learned potential PET-MAD, with every mass set to 25 u, under restraints that keep the channel whole, its back bonds free of anions, the anions apart and the film unpolarised. Then r²SCAN relaxed it for up to about eight steps at one k-point, with the channel's inner planes held, and lined up the two sides by the potentials at their atoms. The insulator's edges are medians over 6 cells of the glass alone, which PET-MAD quenched and r²SCAN relaxed. They are from PBE0 with 1/ε∞ of exact exchange, in one snapshot of PET-MAD's zero-point and 300 K vibrations. The channel's edges are HSE06's at r²SCAN's lattice, with the valence edge raised as spin–orbit coupling raises r²SCAN's. The code is our DFT code, but for the channel's lattice and spin–orbit shift and the glass's ε∞, which are VASP's.", "check_against_measurements": {"summary": "This method failed its check, against internal photoemission from one group on 12 channels and photoemission from seven groups on silicon. Between channels, a change in the insulator's conduction edge over the channel's valence edge was 0.68 eV off (root mean square), where 0.5 was allowed and predicting no change gives 0.70. A change of insulator was 0.69 eV off for electrons, against 0.64, and 0.87 for holes, against 0.92. Without silica, both were about twice as far off as predicting no change. Against internal photoemission, the conduction edges of insulators other than silica lay 0.5 eV too low on silicon, on average, and 0.5 eV too high on germanium. Barriers for holes were 0.7 eV too high on average, and Al₂O₃'s and HfO₂'s on silicon 0.9 to 2.3 eV too high. Nine of the alloy channels weren't compared, SiGe among them. The channel's gap, which the barrier for electrons subtracts, is unchecked, as are the density, the permittivity and the bonds.", "properties": {}}, "caveats": ["The potential feels no long-range field, and it sets where the ions near the interface end up, and so the interface's dipole. Melting eight pairs again in r²SCAN moved their mean barriers by up to 0.7 eV, and the standard errors leave that out.", "A stack has a gap if r²SCAN gives it over 0.3 eV at its one k-point. The others are averaged in, and the mean is unsound if they are the majority.", "By our own rule, a cell is partly crystallised if its cations' strongest Bragg peak is over half a perfect crystal's. Glassy ones have 0.15 to 0.4 of it, and some lie between.", "The hybrid's gaps of these glasses can miss those of real films by about 2 eV either way. Silica's is 9.9 eV against a measured 8.9 (Afanas'ev and Stesmans, 2000)."], "this_stack": {"electron_barrier_ev": 1.962, "hole_barrier_ev": 3.043, "r2scan_gap_at_one_k_point_ev": 0.91}, "mean_of_all_stacks": {"electron_barrier_ev": 1.571, "hole_barrier_ev": 3.436, "percent_with_a_gap": 100.0}, "partly_crystallised": false, "strongest_bragg_peak_of_the_cations": 0.211, "mean_atom_of_the_channel_faces": {"bonds_to_insulator_anions": 2.062, "bonds_to_insulator_cations": 0.0, "bonds_along_the_face": 0.0, "share_with_under_four_bonds": 0.0}, "largest_force_left_ev_angstrom": 0.027, "quench_ps": 13.8, "structure_from_learned_potential": {"lattice_angstrom": [[11.361, 0.0, 0.0], [0.0, 11.361, 0.0], [0.0, 0.0, 33.01]], "sites_fractional": [["Ge", 0.0187, 0.028, 0.435], ["Ge", 0.2411, 0.2205, 0.4321], ["Ge", 0.97, 0.4771, 0.4299], ["Ge", 0.2693, 0.7731, 0.4314], ["Ge", 0.4671, 0.9839, 0.4275], ["Ge", 0.7634, 0.2785, 0.4252], ["Ge", 0.5281, 0.5059, 0.4309], ["Ge", 0.716, 0.7308, 0.4343], ["Ge", 0.1275, 0.3714, 0.3919], ["Ge", 0.3659, 0.12, 0.3826], ["Ge", 0.1207, 0.8803, 0.3903], ["Ge", 0.3766, 0.6203, 0.3917], ["Ge", 0.6291, 0.3831, 0.3813], ["Ge", 0.8767, 0.1269, 0.3894], ["Ge", 0.6184, 0.874, 0.3894], ["Ge", 0.867, 0.6296, 0.39], ["Ge", 0.0018, 0.2507, 0.3458], ["Ge", 0.2428, 0.9945, 0.3427], ["Ge", 0.9987, 0.7509, 0.3471], ["Ge", 0.2493, 0.499, 0.3474], ["Ge", 0.4988, 0.2495, 0.344], ["Ge", 0.7493, 0.9993, 0.347], ["Ge", 0.4972, 0.7471, 0.3457], ["Ge", 0.7548, 0.5074, 0.3422], ["Ge", 0.125, 0.125, 0.3011], ["Ge", 0.375, 0.375, 0.3011], ["Ge", 0.125, 0.625, 0.3011], ["Ge", 0.375, 0.875, 0.3011], ["Ge", 0.625, 0.125, 0.3011], ["Ge", 0.875, 0.375, 0.3011], ["Ge", 0.625, 0.625, 0.3011], ["Ge", 0.875, 0.875, 0.3011], ["Ge", 0.0, 0.0, 0.2581], ["Ge", 0.25, 0.25, 0.2581], ["Ge", 0.0, 0.5, 0.2581], ["Ge", 0.25, 0.75, 0.2581], ["Ge", 0.5, 0.0, 0.2581], ["Ge", 0.75, 0.25, 0.2581], ["Ge", 0.5, 0.5, 0.2581], ["Ge", 0.75, 0.75, 0.2581], ["Ge", 0.125, 0.375, 0.2151], ["Ge", 0.375, 0.125, 0.2151], ["Ge", 0.125, 0.875, 0.2151], ["Ge", 0.375, 0.625, 0.2151], ["Ge", 0.625, 0.375, 0.2151], ["Ge", 0.875, 0.125, 0.2151], ["Ge", 0.625, 0.875, 0.2151], ["Ge", 0.875, 0.625, 0.2151], ["Ge", 0.0, 0.25, 0.1721], ["Ge", 0.25, 0.0, 0.1721], ["Ge", 0.0, 0.75, 0.1721], ["Ge", 0.25, 0.5, 0.1721], ["Ge", 0.5, 0.25, 0.1721], ["Ge", 0.75, 0.0, 0.1721], ["Ge", 0.5, 0.75, 0.1721], ["Ge", 0.75, 0.5, 0.1721], ["Ge", 0.125, 0.125, 0.1291], ["Ge", 0.375, 0.375, 0.1291], ["Ge", 0.125, 0.625, 0.1291], ["Ge", 0.375, 0.875, 0.1291], ["Ge", 0.625, 0.125, 0.1291], ["Ge", 0.875, 0.375, 0.1291], ["Ge", 0.625, 0.625, 0.1291], ["Ge", 0.875, 0.875, 0.1291], ["Ge", 0.0036, 0.999, 0.0859], ["Ge", 0.2502, 0.2532, 0.0861], ["Ge", 0.0004, 0.4986, 0.0866], ["Ge", 0.2543, 0.7519, 0.0851], ["Ge", 0.5015, 0.997, 0.0861], ["Ge", 0.7524, 0.2512, 0.0853], ["Ge", 0.4965, 0.5026, 0.0851], ["Ge", 0.7504, 0.7531, 0.0876], ["Ge", 0.1301, 0.3835, 0.0429], ["Ge", 0.3783, 0.1265, 0.0459], ["Ge", 0.1387, 0.886, 0.0431], ["Ge", 0.3752, 0.6288, 0.0402], ["Ge", 0.6309, 0.3844, 0.0448], ["Ge", 0.8867, 0.1302, 0.044], ["Ge", 0.6301, 0.8746, 0.044], ["Ge", 0.8829, 0.636, 0.0475], ["Ge", 0.0261, 0.2417, 0.0006], ["Ge", 0.2439, 0.0313, 0.9989], ["Ge", 0.0216, 0.7461, 0.0059], ["Ge", 0.2197, 0.5335, 0.9985], ["Ge", 0.4909, 0.2657, 0.0067], ["Ge", 0.7435, 0.0196, 0.0048], ["Ge", 0.5278, 0.7325, 0.0006], ["Ge", 0.7622, 0.5133, 0.0054], ["O", 0.2081, 0.7203, 0.4787], ["O", 0.8591, 0.6679, 0.7397], ["O", 0.3348, 0.2473, 0.4735], ["Ta", 0.4231, 0.8135, 0.6762], ["O", 0.572, 0.3896, 0.7982], ["O", 0.751, 0.1888, 0.6848], ["O", 0.0436, 0.0114, 0.6345], ["O", 0.4365, 0.8064, 0.7791], ["Ta", 0.7757, 0.6027, 0.6243], ["O", 0.4994, 0.4097, 0.4712], ["O", 0.4767, 0.513, 0.9349], ["O", 0.5334, 0.0745, 0.7592], ["Ta", 0.6358, 0.5401, 0.9225], ["O", 0.0364, 0.8305, 0.8865], ["O", 0.6815, 0.6886, 0.9054], ["O", 0.6745, 0.8406, 0.7382], ["O", 0.2557, 0.8471, 0.6645], ["O", 0.8031, 0.8927, 0.8807], ["O", 0.5353, 0.7027, 0.6931], ["O", 0.3708, 0.3681, 0.9956], ["O", 0.2395, 0.4859, 0.9474], ["O", 0.4902, 0.2493, 0.9504], ["O", 0.3721, 0.8769, 0.4502], ["O", 0.1624, 0.0928, 0.8619], ["O", 0.9268, 0.4302, 0.7344], ["Ta", 0.0244, 0.3909, 0.6861], ["O", 0.764, 0.7639, 0.6608], ["Ta", 0.5579, 0.9117, 0.7688], ["O", 0.4099, 0.3685, 0.8786], ["O", 0.2853, 0.7917, 0.9113], ["O", 0.4915, 0.1437, 0.6789], ["Ta", 0.3031, 0.1013, 0.8278], ["O", 0.689, 0.6868, 0.8261], ["O", 0.633, 0.5885, 0.7558], ["O", 0.8003, 0.8783, 0.5764], ["O", 0.3146, 0.7007, 0.716], ["O", 0.9542, 0.2666, 0.6542], ["Ta", 0.4203, 0.9173, 0.916], ["Ta", 0.0857, 0.6567, 0.5097], ["O", 0.8679, 0.3763, 0.996], ["Ta", 0.0557, 0.5412, 0.6086], ["O", 0.2278, 0.7571, 0.8276], ["O", 0.6211, 0.617, 0.4517], ["Ta", 0.1252, 0.98, 0.6809], ["O", 0.1352, 0.5853, 0.5574], ["O", 0.2434, 0.2583, 0.813], ["O", 0.8347, 0.1556, 0.6042], ["Ta", 0.1682, 0.7392, 0.8782], ["O", 0.0689, 0.5592, 0.7037], ["Ta", 0.6997, 0.6828, 0.7121], ["O", 0.9628, 0.8151, 0.963], ["O", 0.0121, 0.2866, 0.9473], ["Ta", 0.5312, 0.3114, 0.8463], ["O", 0.7919, 0.2897, 0.5493], ["Ta", 0.5899, 0.5579, 0.8091], ["O", 0.481, 0.8199, 0.9605], ["O", 0.0603, 0.8339, 0.7028], ["O", 0.4489, 0.9309, 0.7125], ["Ta", 0.9784, 0.5726, 0.7589], ["O", 0.1331, 0.131, 0.9818], ["O", 0.5009, 0.0758, 0.4683], ["Ta", 0.3631, 0.3812, 0.936], ["O", 0.5158, 0.8592, 0.6322], ["Ta", 0.3967, 0.1126, 0.7257], ["O", 0.9938, 0.3977, 0.5773], ["Ta", 0.6938, 0.1585, 0.5606], ["O", 0.5458, 0.218, 0.5368], ["Hf", 0.31, 0.6774, 0.7792], ["O", 0.9188, 0.479, 0.6455], ["O", 0.1306, 0.1261, 0.4521], ["Ta", 0.1569, 0.7045, 0.6946], ["Ta", 0.666, 0.8102, 0.8623], ["O", 0.7557, 0.7991, 0.4796], ["Ta", 0.9173, 0.9193, 0.9214], ["O", 0.0074, 0.0631, 0.7083], ["O", 0.1346, 0.3188, 0.7227], ["O", 0.3044, 0.0384, 0.7767], ["O", 0.6322, 0.2525, 0.613], ["O", 0.5115, 0.8186, 0.8796], ["Ta", 0.8606, 0.3347, 0.6006], ["O", 0.3141, 0.9985, 0.9532], ["O", 0.867, 0.3745, 0.4491], ["O", 0.6345, 0.9223, 0.8191], ["O", 0.4403, 0.6057, 0.8169], ["O", 0.3616, 0.2644, 0.7428], ["Ta", 0.0223, 0.4648, 0.8499], ["O", 0.6425, 0.2237, 0.8738], ["O", 0.3643, 0.9936, 0.8674], ["O", 0.7481, 0.9852, 0.6571], ["O", 0.9565, 0.9775, 0.4794], ["O", 0.9816, 0.7702, 0.5222], ["O", 0.142, 0.6583, 0.6397], ["Hf", 0.8445, 0.8978, 0.5166], ["O", 0.257, 0.0756, 0.6952], ["O", 0.6737, 0.3649, 0.9358], ["O", 0.7452, 0.4583, 0.5984], ["O", 0.619, 0.4839, 0.8663], ["O", 0.6641, 0.238, 0.4631], ["Ta", 0.2329, 0.3553, 0.7673], ["O", 0.0694, 0.3077, 0.8689], ["Ta", 0.6363, 0.1725, 0.9301], ["O", 0.1245, 0.6733, 0.7605], ["O", 0.114, 0.6409, 0.9832], ["O", 0.1179, 0.5753, 0.8765], ["O", 0.8954, 0.4331, 0.888], ["O", 0.0011, 0.0576, 0.9176], ["Ta", 0.849, 0.3586, 0.9379], ["O", 0.1351, 0.4289, 0.6439], ["O", 0.7478, 0.0478, 0.5239], ["O", 0.7966, 0.5306, 0.951], ["O", 0.9261, 0.5613, 0.8158], ["Ta", 0.113, 0.1884, 0.9048], ["O", 0.7919, 0.9706, 0.957], ["O", 0.805, 0.1959, 0.9305], ["Ta", 0.6895, 0.8649, 0.6173], ["O", 0.0168, 0.5444, 0.4767], ["O", 0.6667, 0.699, 0.5975], ["Hf", 0.8947, 0.0954, 0.6615], ["O", 0.5564, 0.0307, 0.9189], ["O", 0.3039, 0.5003, 0.7666], ["Ta", 0.635, 0.1343, 0.6505], ["O", 0.6445, 0.135, 0.9898], ["O", 0.7202, 0.5532, 0.6769], ["O", 0.2562, 0.2493, 0.9228], ["O", 0.4519, 0.1796, 0.8279], ["O", 0.6274, 0.0315, 0.5984], ["O", 0.6276, 0.6195, 0.9842], ["O", 0.924, 0.6468, 0.6001], ["Ta", 0.5057, 0.2401, 0.4833], ["O", 0.095, 0.4354, 0.7972]]}, "structure_after_r2scan": {"lattice_angstrom": [[11.361, 0.0, 0.0], [0.0, 11.361, 0.0], [0.0, 0.0, 33.01]], "sites_fractional": [["Ge", 0.019, 0.0254, 0.4328], ["Ge", 0.2394, 0.2179, 0.4295], ["Ge", 0.9706, 0.4746, 0.4275], ["Ge", 0.2721, 0.7706, 0.4297], ["Ge", 0.4681, 0.9819, 0.4242], ["Ge", 0.7635, 0.2767, 0.4234], ["Ge", 0.5281, 0.5043, 0.4285], ["Ge", 0.7173, 0.7263, 0.431], ["Ge", 0.1279, 0.3705, 0.3909], ["Ge", 0.3652, 0.1183, 0.3809], ["Ge", 0.1217, 0.8767, 0.3901], ["Ge", 0.3767, 0.6185, 0.3907], ["Ge", 0.6295, 0.381, 0.38], ["Ge", 0.8765, 0.1247, 0.3886], ["Ge", 0.6206, 0.8725, 0.3881], ["Ge", 0.8691, 0.627, 0.3887], ["Ge", 0.0012, 0.2498, 0.345], ["Ge", 0.2412, 0.9924, 0.3417], ["Ge", 0.9991, 0.7501, 0.3457], ["Ge", 0.2489, 0.4985, 0.3461], ["Ge", 0.4984, 0.2485, 0.3429], ["Ge", 0.7497, 0.9987, 0.3455], ["Ge", 0.4972, 0.7465, 0.3448], ["Ge", 0.7546, 0.5066, 0.3411], ["Ge", 0.125, 0.125, 0.3011], ["Ge", 0.375, 0.375, 0.3011], ["Ge", 0.125, 0.625, 0.3011], ["Ge", 0.375, 0.875, 0.3011], ["Ge", 0.625, 0.125, 0.3011], ["Ge", 0.875, 0.375, 0.3011], ["Ge", 0.625, 0.625, 0.3011], ["Ge", 0.875, 0.875, 0.3011], ["Ge", 0.0, 0.0, 0.2581], ["Ge", 0.25, 0.25, 0.2581], ["Ge", 0.0, 0.5, 0.2581], ["Ge", 0.25, 0.75, 0.2581], ["Ge", 0.5, 0.0, 0.2581], ["Ge", 0.75, 0.25, 0.2581], ["Ge", 0.5, 0.5, 0.2581], ["Ge", 0.75, 0.75, 0.2581], ["Ge", 0.125, 0.375, 0.2151], ["Ge", 0.375, 0.125, 0.2151], ["Ge", 0.125, 0.875, 0.2151], ["Ge", 0.375, 0.625, 0.2151], ["Ge", 0.625, 0.375, 0.2151], ["Ge", 0.875, 0.125, 0.2151], ["Ge", 0.625, 0.875, 0.2151], ["Ge", 0.875, 0.625, 0.2151], ["Ge", 0.0, 0.25, 0.1721], ["Ge", 0.25, 0.0, 0.1721], ["Ge", 0.0, 0.75, 0.1721], ["Ge", 0.25, 0.5, 0.1721], ["Ge", 0.5, 0.25, 0.1721], ["Ge", 0.75, 0.0, 0.1721], ["Ge", 0.5, 0.75, 0.1721], ["Ge", 0.75, 0.5, 0.1721], ["Ge", 0.125, 0.125, 0.1291], ["Ge", 0.375, 0.375, 0.1291], ["Ge", 0.125, 0.625, 0.1291], ["Ge", 0.375, 0.875, 0.1291], ["Ge", 0.625, 0.125, 0.1291], ["Ge", 0.875, 0.375, 0.1291], ["Ge", 0.625, 0.625, 0.1291], ["Ge", 0.875, 0.875, 0.1291], ["Ge", 0.0033, 0.9987, 0.086], ["Ge", 0.2505, 0.2509, 0.0861], ["Ge", 0.0003, 0.4977, 0.0863], ["Ge", 0.2541, 0.7506, 0.085], ["Ge", 0.5026, 0.9942, 0.0861], ["Ge", 0.7528, 0.2495, 0.0853], ["Ge", 0.4974, 0.5006, 0.0852], ["Ge", 0.7508, 0.7513, 0.0874], ["Ge", 0.1269, 0.3768, 0.0423], ["Ge", 0.3752, 0.1195, 0.0453], ["Ge", 0.1344, 0.8818, 0.0424], ["Ge", 0.3741, 0.6247, 0.0401], ["Ge", 0.6295, 0.3794, 0.0435], ["Ge", 0.8843, 0.1265, 0.0429], ["Ge", 0.6281, 0.8686, 0.0429], ["Ge", 0.8795, 0.6319, 0.0458], ["Ge", 0.0249, 0.2341, 0.9996], ["Ge", 0.2401, 0.0242, 0.9981], ["Ge", 0.0207, 0.7397, 0.0046], ["Ge", 0.2212, 0.5242, 0.9994], ["Ge", 0.4824, 0.2643, 0.0077], ["Ge", 0.7448, 0.0106, 0.0046], ["Ge", 0.5257, 0.7249, 0.9999], ["Ge", 0.7603, 0.5066, 0.0042], ["O", 0.2133, 0.7152, 0.4768], ["O", 0.8573, 0.652, 0.736], ["O", 0.3353, 0.245, 0.4702], ["Ta", 0.4181, 0.7964, 0.6739], ["O", 0.5775, 0.374, 0.7974], ["O", 0.745, 0.172, 0.6813], ["O", 0.0385, 0.995, 0.6313], ["O", 0.4339, 0.7895, 0.7767], ["Ta", 0.7702, 0.5888, 0.6216], ["O", 0.4982, 0.4073, 0.4686], ["O", 0.4709, 0.5054, 0.9336], ["O", 0.5284, 0.0586, 0.7566], ["Ta", 0.6302, 0.5296, 0.9215], ["O", 0.0351, 0.8256, 0.8811], ["O", 0.6752, 0.6774, 0.9039], ["O", 0.6701, 0.8263, 0.735], ["O", 0.2489, 0.829, 0.6631], ["O", 0.7982, 0.8809, 0.8805], ["O", 0.5324, 0.687, 0.6903], ["O", 0.365, 0.3651, 0.9953], ["O", 0.2358, 0.4786, 0.9473], ["O", 0.4821, 0.2412, 0.9516], ["O", 0.3749, 0.8751, 0.4475], ["O", 0.1609, 0.0839, 0.8613], ["O", 0.9197, 0.4167, 0.7303], ["Ta", 0.0203, 0.3779, 0.6824], ["O", 0.7629, 0.7483, 0.6574], ["Ta", 0.5545, 0.8962, 0.7663], ["O", 0.4067, 0.3567, 0.878], ["O", 0.2806, 0.78, 0.9084], ["O", 0.4855, 0.1287, 0.6768], ["Ta", 0.2993, 0.0885, 0.8259], ["O", 0.6863, 0.6734, 0.8252], ["O", 0.6322, 0.5756, 0.7538], ["O", 0.7946, 0.864, 0.5734], ["O", 0.3113, 0.6837, 0.714], ["O", 0.9459, 0.2552, 0.6499], ["Ta", 0.4134, 0.9043, 0.915], ["Ta", 0.0895, 0.6526, 0.5074], ["O", 0.8615, 0.368, 0.9948], ["Ta", 0.0506, 0.5312, 0.6051], ["O", 0.2249, 0.7392, 0.825], ["O", 0.6213, 0.6149, 0.4488], ["Ta", 0.1171, 0.9651, 0.6785], ["O", 0.1343, 0.5778, 0.5554], ["O", 0.233, 0.2428, 0.8097], ["O", 0.8299, 0.1397, 0.6001], ["Ta", 0.1622, 0.7275, 0.8754], ["O", 0.0728, 0.5387, 0.7032], ["Ta", 0.6966, 0.667, 0.7096], ["O", 0.9737, 0.7967, 0.9576], ["O", 0.0061, 0.2775, 0.9463], ["Ta", 0.5284, 0.3003, 0.8455], ["O", 0.7862, 0.2751, 0.546], ["Ta", 0.5907, 0.5428, 0.8073], ["O", 0.4767, 0.8065, 0.9584], ["O", 0.0544, 0.8216, 0.7019], ["O", 0.4433, 0.9139, 0.7101], ["Ta", 0.974, 0.5544, 0.7565], ["O", 0.1302, 0.1242, 0.98], ["O", 0.5034, 0.076, 0.4643], ["Ta", 0.358, 0.3738, 0.9351], ["O", 0.5109, 0.8464, 0.6304], ["Ta", 0.3902, 0.0969, 0.7235], ["O", 0.9858, 0.3865, 0.5743], ["Ta", 0.6869, 0.1445, 0.5575], ["O", 0.5404, 0.2086, 0.5347], ["Hf", 0.308, 0.6605, 0.7771], ["O", 0.9158, 0.4733, 0.6439], ["O", 0.1296, 0.1242, 0.4498], ["Ta", 0.1512, 0.6911, 0.6941], ["Ta", 0.6627, 0.7988, 0.8607], ["O", 0.759, 0.7936, 0.4765], ["Ta", 0.9175, 0.9072, 0.9196], ["O", 0.9997, 0.0517, 0.7046], ["O", 0.1265, 0.3011, 0.7193], ["O", 0.3006, 0.0238, 0.7749], ["O", 0.6274, 0.2361, 0.6105], ["O", 0.5088, 0.8108, 0.8778], ["Ta", 0.8544, 0.3209, 0.5971], ["O", 0.3075, 0.9867, 0.9522], ["O", 0.8671, 0.3731, 0.4467], ["O", 0.6329, 0.9071, 0.8162], ["O", 0.4398, 0.5877, 0.8139], ["O", 0.3525, 0.2487, 0.7395], ["Ta", 0.012, 0.4515, 0.8478], ["O", 0.6346, 0.2091, 0.8734], ["O", 0.36, 0.9816, 0.8657], ["O", 0.7437, 0.9698, 0.6538], ["O", 0.9536, 0.976, 0.477], ["O", 0.985, 0.7669, 0.5189], ["O", 0.1236, 0.6478, 0.6391], ["Hf", 0.846, 0.89, 0.5137], ["O", 0.2516, 0.057, 0.6929], ["O", 0.6665, 0.354, 0.9351], ["O", 0.7394, 0.4438, 0.596], ["O", 0.6145, 0.4718, 0.8656], ["O", 0.6642, 0.2379, 0.4617], ["Ta", 0.2231, 0.34, 0.7644], ["O", 0.0634, 0.2964, 0.8673], ["Ta", 0.6268, 0.1634, 0.9308], ["O", 0.1198, 0.6605, 0.7579], ["O", 0.1157, 0.6321, 0.9852], ["O", 0.1062, 0.5642, 0.8735], ["O", 0.8871, 0.4195, 0.8865], ["O", 0.9976, 0.0478, 0.916], ["Ta", 0.8425, 0.3466, 0.937], ["O", 0.1288, 0.4159, 0.6398], ["O", 0.7413, 0.0352, 0.5206], ["O", 0.7912, 0.5201, 0.9496], ["O", 0.9127, 0.5411, 0.8126], ["Ta", 0.1085, 0.1791, 0.9037], ["O", 0.8005, 0.9538, 0.9587], ["O", 0.7967, 0.1844, 0.9302], ["Ta", 0.6844, 0.8492, 0.6142], ["O", 0.0199, 0.5431, 0.4736], ["O", 0.6593, 0.6842, 0.595], ["Hf", 0.8888, 0.0825, 0.6574], ["O", 0.5474, 0.0211, 0.9191], ["O", 0.2977, 0.4833, 0.7648], ["Ta", 0.6277, 0.117, 0.6477], ["O", 0.6429, 0.122, 0.9887], ["O", 0.7135, 0.5376, 0.6743], ["O", 0.2501, 0.2438, 0.9217], ["O", 0.4443, 0.172, 0.8257], ["O", 0.6223, 0.0165, 0.5949], ["O", 0.623, 0.6093, 0.9833], ["O", 0.9151, 0.6308, 0.5944], ["Ta", 0.5052, 0.2378, 0.481], ["O", 0.0863, 0.4226, 0.7943]]}, "definitions": "The barrier for holes is the channel's valence edge less the insulator's, and that for electrons is the insulator's conduction edge less the channel's. By our own rule, the glass's valence edge passes over one filled level for every 20 anions, which in oxides usually puts it 0.2 to 0.7 eV under the highest, and with nitrogen can put it further. Its conduction edge passes over up to as many empty levels that are spread over fewer than ten atoms.", "run_times": ["r²SCAN and HSE06 on the channel's crystal in our DFT code (8 atoms): 44 s on 16 vCPUs (Intel Xeon).", "melt, quench and vibrations of the glass with PET-MAD, 6 runs (100 atoms): 1,590 to 1,985 s each on 4 vCPUs (AMD EPYC).", "r²SCAN relaxation of the glass in our DFT code, 6 runs (100 atoms): 165 to 435 s each on 16 vCPUs (AMD EPYC, Intel Xeon).", "levels of the glass in our DFT code, once with HSE06 and twice with dielectric-dependent PBE0, 6 runs (100 atoms): 236 to 501 s each on 16 vCPUs (AMD EPYC).", "melt and quench of the insulator on the channel with PET-MAD, 10 runs (218 atoms): 527 to 1,132 s each on 16 vCPUs (AMD EPYC, Intel Xeon).", "r²SCAN relaxation of the stack in our DFT code, 10 runs (218 atoms): 259 to 676 s each on 16 vCPUs (AMD EPYC, Intel Xeon)."]}